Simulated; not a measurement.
{"formula": "Li8CeO6", "space_group": "R-3", "property": "refractive index and optical absorption", "method": {"name": "r²SCAN by independent particles, moved to HSE06's gap, without excitons, local fields, phonons or spin–orbit coupling", "program": "dft", "known_error": "In our tests on 54 crystals with direct gaps over 1.2 eV, it missed the refractive index measured below the gap by 3% on average, while Abbe numbers were about a quarter too high, and absorption near the edge was often only half the measured."}, "notes": ["r²SCAN misplaces the f levels of Ce, so the transitions from or to them are unreliable.", "The onsets share the error of HSE06's gap. In our three tests on gaps that end in an empty f level, HSE06 without spin–orbit coupling lay 0 to 1.1 eV above the measured optical gap.", "Coordinates of k are in the reciprocal axes of the conventional cell.", "The remaining notes are on the crystal's structure and ground state.", "The gap in r²SCAN is typically 20 to 30% too narrow, by our tests."], "caution": "Some of these results are doubtful; see the notes after them.", "values": {"refractive_index_at_long_wavelengths": 1.78, "electronic_permittivity": 3.16, "refractive_index_at_589_nm": 1.81, "refractive_index_at_589_nm_by_polarisation": {"across c": 1.79, "along c": 1.84}, "birefringence_at_long_wavelengths": 0.044, "birefringence_at_589_nm": 0.048, "abbe_number": 35, "onset_of_direct_absorption_at_1_per_μm_eV": 4.93, "onset_above_band_gap_eV": 0.34, "onset_of_direct_absorption_at_10_per_μm_eV": 5.12, "direct_absorption_at_589_nm_per_μm": 0, "efficiency_of_an_ideal_solar_cell_0.5_μm_thick_by_direct_absorption_percent": 0.0}, "structure": {"cell": {"a": 5.584, "c": 16.079}, "sites": [["Li", "6c", 0, 0, 0.3573], ["Li", "18f", 0.0195, 0.3109, 0.2093], ["Ce", "3a", 0, 0, 0], ["O", "18f", 0.0059, 0.3562, 0.7526]], "relaxed_in": "r²SCAN", "starting_structure": "a calculated one from the Materials Project"}, "ground_state": {"method": "r²SCAN", "program": "dft", "energy_above_hull_meV_per_atom": 16, "magnetic_order": "none"}, "notes_on_the_results": {"notes": ["Every transition is moved up by 1.75 eV, which makes the least direct gap 4.59 eV, as in HSE06. That is also its band gap.", "The transition across r²SCAN's least direct gap, at the zone-boundary point k = (0.5, 0, 0.5), is forbidden or nearly so: its Kane energy 2|p|²/m is under 0.01 eV. No transition at that point up to 3.0 eV higher has a mean Kane energy of 1 eV.", "Direct absorption that is under 1 per μm, but can still matter in a thick piece, begins at the least direct gap of 4.59 eV.", "The polarisations' onsets lie close together: their spread, from where one reaches 1 per μm to where all do, is 0.01 eV.", "Up to 12 eV, the mean ε₂, smoothed, has peaks of 2.3 at 5.9 eV, 2.3 at 7.3 eV and 5.1 at 10.0 eV.", "Spin–orbit coupling, which is left out, narrows the band gap by 0.07 eV, and may move the onsets by as much."]}, "run_times": {"this_property": ["HSE06 single point with band energies (15 atoms, 4×4×4 k-mesh, bands at 1 k-point): 34 s on 16 vCPUs (AMD EPYC).", "r²SCAN single point with independent-particle optics, 2 runs (15 atoms, 5×5×5 k-mesh): 10 s (1 k-point for the optics, 34 empty bands) and 2.8 min (49 empty bands) on 4 vCPUs (AMD EPYC).", "Together these used 21 vCPU-minutes."]}}